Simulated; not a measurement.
{"formula": "LuPS4", "space_group": "P2_1/c", "property": "electric field gradients and quadrupole couplings", "method": {"name": "r²SCAN+rVV10", "program": "dft", "known_error": "In our tests on 74 crystals, 83 quadrupole couplings of various elements lay typically 10% from the measured ones, and within 25% four times in five, though small ones can be far off."}, "notes": ["The gradients are for atoms at rest. Vzz is the tensor's principal value of largest size. A coupling is the size of eQVzz/h, for the isotope's tabulated quadrupole moment Q (Stone, IAEA, INDC(NDS)-0833, 2021). A site's number counts its element's sites in the structure's order.", "Spin–orbit coupling is left out, which can move the gradients at and beside Lu. In our tests it moved some heavy elements' by next to nothing, and Bi's in Bi₂Se₃ by over half.", "The remaining notes are on the crystal's structure and ground state.", "The gap in r²SCAN+rVV10 is typically 20 to 30% too narrow, by our tests."], "structure": {"cell": {"a": 8.128, "b": 6.43, "c": 12.464, "beta": 122.48}, "sites": [["Lu", "4e", 0.0608, 0.1761, 0.1662], ["P", "4e", 0.2009, 0.2272, 0.4661], ["S", "4e", 0.0871, 0.7332, 0.5894], ["S", "4e", 0.2346, 0.5439, 0.8917], ["S", "4e", 0.2547, 0.0522, 0.8696], ["S", "4e", 0.3738, 0.2458, 0.6556]], "relaxed_in": "r²SCAN+rVV10", "starting_structure": "a measured one from the Crystallography Open Database"}, "values": {"sites": {"Lu": {"Vzz_1e21_V_per_m2": -6.66, "asymmetry": 0.62, "isotope": "175Lu", "quadrupole_coupling_size_MHz": 562, "highest_NQR_line_MHz": 116}, "P": {"Vzz_1e21_V_per_m2": -1.9, "asymmetry": 0.52}, "S1": {"Vzz_1e21_V_per_m2": 16.5, "asymmetry": 0.11, "Vzz_axis": "towards a neighbouring P", "isotope": "33S", "quadrupole_coupling_size_MHz": 27.6, "highest_NQR_line_MHz": 13.8}, "S2": {"Vzz_1e21_V_per_m2": 17.4, "asymmetry": 0.07, "Vzz_axis": "towards a neighbouring P", "isotope": "33S", "quadrupole_coupling_size_MHz": 29.2, "highest_NQR_line_MHz": 14.6}, "S3": {"Vzz_1e21_V_per_m2": 16.5, "asymmetry": 0.16, "Vzz_axis": "towards a neighbouring P", "isotope": "33S", "quadrupole_coupling_size_MHz": 27.7, "highest_NQR_line_MHz": 13.9}, "S4": {"Vzz_1e21_V_per_m2": 18.0, "asymmetry": 0.13, "Vzz_axis": "towards a neighbouring P", "isotope": "33S", "quadrupole_coupling_size_MHz": 30.2, "highest_NQR_line_MHz": 15.1}}}, "ground_state": {"method": "r²SCAN+rVV10", "program": "dft", "energy_above_hull_meV_per_atom": 0, "magnetic_order": "none"}, "notes_on_the_results": {"notes": ["By Löwdin's projections, S2's p orbital along the axis of Vzz holds 1.19 electrons, and the two across it 1.68 each on average; S3's p orbital along the axis of Vzz holds 1.19 electrons, and the two across it 1.67 each on average; S4's p orbital along the axis of Vzz holds 1.16 electrons, and the two across it 1.69 each on average. These counts move charge from anions to cations, so they compare only between sites with like neighbours, and to about 0.03 electron. In our tests such counts followed large changes of a gradient, but not always those of about 10%."]}, "run_times": {"this_property": ["r²SCAN+rVV10 single point with electric field gradients (24 atoms, 72 k-points): 18 s on 16 vCPUs (AMD EPYC).", "r²SCAN+rVV10 single point (24 atoms, 72 k-points): 21 s on 16 vCPUs (AMD EPYC).", "Together these used 10 vCPU-minutes."]}}